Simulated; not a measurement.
{"formula": "CaB3O4(OH)3", "space_group": "P2_1/c", "property": "band gap", "method": {"name": "HSE06, without phonons or spin–orbit coupling, but for the values that name the coupling", "program": "dft"}, "structure": {"cell": {"a": 7.225, "b": 8.113, "c": 8.356, "beta": 98.13}, "sites": [["Ca", "4e", 0.0745, 0.2074, 0.3869], ["H", "4e", 0.1346, 0.6153, 0.4219], ["H", "4e", 0.3134, 0.5487, 0.116], ["H", "4e", 0.3525, 0.0474, 0.9335], ["B", "4e", 0.2208, 0.648, 0.8878], ["B", "4e", 0.3108, 0.039, 0.168], ["B", "4e", 0.4845, 0.1911, 0.7165], ["O", "4e", 0.0765, 0.7218, 0.3832], ["O", "4e", 0.1684, 0.5452, 0.7455], ["O", "4e", 0.2023, 0.5453, 0.0366], ["O", "4e", 0.2445, 0.0552, 0.994], ["O", "4e", 0.3389, 0.2075, 0.2406], ["O", "4e", 0.4028, 0.7234, 0.8965], ["O", "4e", 0.4906, 0.5499, 0.6927]], "relaxed_in": "r²SCAN", "starting_structure": "a measured one from the Crystallography Open Database"}, "values": {"band_gap_eV": 7.73, "gap_type": "direct", "valence_top_at": "Γ", "conduction_bottom_at": "Γ", "least_direct_gap_eV": 7.73, "band_gap_with_spin_orbit_eV": 7.73}, "ground_state": {"method": "r²SCAN", "program": "dft", "energy_above_hull_meV_per_atom": 0, "band_gap_eV": 6.51, "magnetic_order": "none"}, "notes_on_the_results": {"notes": ["Spin–orbit coupling doesn't change the gap in r²SCAN on this structure, and so is taken not to change HSE06's."], "on_the_method": {"known_error": "In our tests on 19 crystals other than halides to which it gave over 6 eV, HSE06 missed the measured gap, mostly an edge of absorption, by 0.65 eV on average, and was usually too narrow."}}, "run_times": {"this_property": ["HSE06 single point with band energies (56 atoms, 12 k-points, bands at 6 k-points): 45 s on 16 vCPUs (AMD EPYC).", "r²SCAN+SOC single point with band energies (56 atoms, 24 k-points, with a search for the band edges over many further k-points): 41 s on 16 vCPUs (AMD EPYC).", "Together these used 23 vCPU-minutes.", "Of these, the runs added for a study of the band edges with spin–orbit coupling (methods run: r²SCAN+SOC) used 11 vCPU-minutes.", "A calculation may also rest on runs that weren't added for it."]}}